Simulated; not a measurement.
{"formula": "MgGa2TeO6", "space_group": "C2/c", "property": "band gap", "method": {"name": "HSE06, without phonons or spin–orbit coupling, but for the values that name the coupling", "program": "dft"}, "notes": ["HSE06's band edges were sought on its k-mesh, at points where the ground state's bands lie at or near their edges, and where its own levels pointed to a narrower gap. So a place that symmetry doesn't fix is usually taken from those bands, and is only rough.", "The change that spin–orbit coupling makes to the gap is from HSE06 made self-consistent with it.", "Coordinates of k are in the reciprocal axes of the conventional cell."], "values": {"band_gap_eV": 4.27, "gap_type": "indirect", "valence_top_at": "near k = (0.22, 0.72, −0.19)", "conduction_bottom_at": "zone-boundary point k = (1, 0, 0)", "least_direct_gap_eV": 4.3, "least_direct_gap_at": "zone-boundary point k = (1, 0, 0)", "band_gap_with_spin_orbit_eV": 4.23, "gap_type_with_spin_orbit": "indirect, but nearly direct", "least_direct_gap_with_spin_orbit_eV": 4.26}, "structure": {"cell": {"a": 10.369, "b": 8.609, "c": 5.509, "beta": 103.03}, "sites": [["Mg", "4e", 0, 0.0926, 0.25], ["Ga", "8f", 0.2126, 0.4009, 0.2628], ["Te", "4e", 0, 0.7174, 0.25], ["O", "8f", 0.0994, 0.1075, 0.6406], ["O", "8f", 0.1173, 0.2358, 0.1021], ["O", "8f", 0.1658, 0.4303, 0.559]], "relaxed_in": "r²SCAN", "starting_structure": "a calculated one from the Alexandria database"}, "ground_state": {"method": "r²SCAN", "program": "dft", "energy_above_hull_meV_per_atom": 57, "band_gap_eV": 3.45, "band_gap_with_spin_orbit_eV": 3.41, "magnetic_order": "none"}, "notes_on_the_results": {"on_the_method": {"known_error": "In our tests on crystals other than halides to which it gave 4 to 6 eV, HSE06 missed 14 measured band gaps by 0.4 eV on average, nearly always too narrow, and 28 edges of absorption by as much, either way."}}, "run_times": {"this_property": ["HSE06 single point with band energies, 2 runs (20 atoms): 20 s (18 k-points, bands at 2 k-points) and 29 s (30 k-points, bands at 5 k-points) on 16 vCPUs (AMD EPYC).", "HSE06+SOC single point with band energies (20 atoms, 18 k-points, bands at 2 k-points): 2.3 min on 16 vCPUs (AMD EPYC).", "Together these used 50 vCPU-minutes."]}}